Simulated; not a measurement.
{"formula": "Ca2LaIr2", "space_group": "Immm", "property": "relaxed structure and formation energy", "method": {"name": "r²SCAN", "program": "our DFT code", "known_error": "On alloys and other crystals with few anions or none in our tests, it missed measured formation enthalpies by 0.05 eV per atom and volumes by 1.5% on average. Its competing phases and elements may have used any of our builds. Put on one zero, their energies agreed within 0.13 meV per atom in nine of ten, but about one magnetic run in fifty ended in another state."}, "notes": ["A learned potential took the relaxation's first steps, and DFT finished it. No distortion of lower symmetry was looked for, except any that an order of spins or orbitals brings, so the crystal may be unstable against one.", "The values with spin–orbit coupling rest on a further run, with no atom moved. All the others leave it out. In our tests on six compounds, our DFT code and VASP differed by 0.01 eV per atom on average in the coupling's effect on the formation energy.", "The hull is built from a list of measured and predicted phases of these elements, in the same method. Most of those were relaxed by a learned potential and then loosely by DFT, which in a few left the potential's cell as it was.", "In our tests the cohesive energies of 22 transition metals missed by 0.4 eV per atom on average, and a compound carries its elements' errors in proportion.", "The states at the Fermi level are averaged over about 0.1 eV.", "The formation energy is relative to fcc Ca, double hcp La and fcc Ir.", "Our list of phases has no other structure of this formula, so none was compared."], "values": {"formation_energy_eV_per_atom": -0.485, "energy_above_hull_meV_per_atom": 59, "cohesive_energy_eV_per_atom": 4.95, "band_gap_eV": 0.0, "states_at_fermi_level_per_eV_per_atom": 0.48, "unenhanced_sommerfeld_coefficient_mJ_per_K2_per_mol_of_atoms": 1.12, "density_g_per_cm3": 8.24, "volume_Å3_per_atom": 24.33, "magnetic_order": "none", "formation_energy_with_spin_orbit_eV_per_atom": -0.459, "band_gap_with_spin_orbit_eV": 0.0, "states_at_fermi_level_with_spin_orbit_per_eV_per_atom": 0.54, "dimensions_of_bonding": 3, "is_polar": false, "nearest_neighbours_Å": {"Ir–Ir": 2.59, "La–Ir": 2.84, "Ca–Ir": 3.12}, "neighbours": {"Ca": "6 Ir (4 at 3.12 and 2 at 3.23 Å), 4 La (2 at 3.50 and 2 at 3.54 Å) and 5 Ca (1 at 3.55 and 4 at 3.89 Å)", "La": "4 Ir at 2.84 Å and 8 Ca (4 at 3.50 and 4 at 3.54 Å) [distorted icosahedron]", "Ir": "1 Ir at 2.59 Å, 2 La at 2.84 Å and 6 Ca (4 at 3.12 and 2 at 3.23 Å)"}, "lowest_mixture_of_other_formulas": [{"formula": "Ca3Ir", "space_group": "Pnma", "share_of_atoms": 0.533, "formation_energy_eV_per_atom": -0.327, "structure_is_from": "Alexandria"}, {"formula": "LaIr", "space_group": "P6_3/mmc", "share_of_atoms": 0.267, "formation_energy_eV_per_atom": -0.8, "structure_is_from": "Alexandria"}, {"formula": "LaIr2", "space_group": "Fd-3m", "share_of_atoms": 0.2, "formation_energy_eV_per_atom": -0.781, "structure_is_from": "the Materials Project"}], "energy_above_that_mixture_meV_per_atom": 59}, "structure": {"cell": {"a": 4.432, "b": 6.127, "c": 8.96}, "sites": [["Ca", "4i", 0, 0, 0.3018], ["La", "2b", 0, 0.5, 0.5], ["Ir", "4g", 0, 0.2887, 0]], "relaxed_in": "r²SCAN", "before_relaxation": {"source": "a calculated one from the Alexandria database", "space_group": "Immm", "cell": {"a": 4.469, "b": 6.155, "c": 9.005}, "sites": [["Ca", "4i", 0, 0, 0.3019], ["La", "2b", 0, 0.5, 0.5], ["Ir", "4g", 0, 0.2867, 0]]}}, "notes_on_the_results": {"notes": ["No lower state came from starting with parallel spins."]}, "run_times": {"relaxation_and_ground_state": ["The learned potential PET-MAD, first guess at the structure, which DFT may not use (5 atoms): 18 s on 4 vCPUs (AMD EPYC).", "Our DFT code, r²SCAN single point, 5 runs (5 atoms): from 6 s (72 k-points, spin-polarised) to 12 s (768 k-points) on 4 vCPUs (AMD EPYC), summing to 42 s.", "Our DFT code, r²SCAN relaxation (5 atoms, 360 k-points, 5 steps): 15 s on 4 vCPUs (AMD EPYC).", "Our DFT code, r²SCAN single point with band energies (5 atoms, 576 k-points, bands at 300 k-points): 5 s on 16 vCPUs (AMD EPYC).", "Our DFT code, r²SCAN single point with density of states (5 atoms, 256 k-points, 2,048-point k-mesh for the density of states): 11 s on 4 vCPUs (AMD EPYC).", "Our DFT code, r²SCAN+SOC single point with density of states (5 atoms, 256 k-points, 2,048-point k-mesh for the density of states): 22 s on 16 vCPUs (AMD EPYC).", "Together these used 13 vCPU-minutes."]}}